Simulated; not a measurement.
{"formula": "BaZnOS", "space_group": "Cmcm", "property": "surface energy and band edges", "of": {"face": "(1 0 0)", "termination": "BaZnOS, with BaZnOS at 1.98 Å beneath it as cut"}, "method": {"name": "r²SCAN on a slab, with HSE06 for the band edges that are marked so", "program": "dft", "known_error": "In our tests on ten faces, ionisation energies were on average 0.4 eV off in HSE06 and 0.8 in r²SCAN, and up to 1.1 and 1.7 too low (MgO), and seven faces' affinities 0.3 and 0.4 eV off on average, and up to 0.9 and 1.2; the surface energy is untested."}, "notes": ["The band edges are the crystal's own, and leave out the face's states in the gap.", "The cut breaks 10.1 Ba–O (2.86 Å), 5.1 Ba–S (3.26 Å) and 5.1 Zn–S (2.32 Å) bonds per nm², for the two new faces together.", "The slab is bare and stoichiometric. A learned potential (PET-OMat) chose its cut and starting positions, from which r²SCAN relaxed it, with its middle held. A reconstruction may have been missed.", "The remaining notes are on the crystal's structure and ground state.", "The gap in r²SCAN is typically 20 to 30% too narrow, by our tests."], "structure": {"cell": {"a": 3.954, "b": 12.904, "c": 6.124}, "sites": [["Ba", "4c", 0, 0.3926, 0.25], ["Zn", "4c", 0, 0.0971, 0.25], ["O", "4a", 0, 0, 0], ["S", "4c", 0, 0.6918, 0.25]], "relaxed_in": "r²SCAN", "starting_structure": "a measured one from the Crystallography Open Database", "slab": {"atoms": 72, "thickness_A": 17.8, "surface_cell": {"a": 6.12, "b": 12.9, "gamma": 90.0}}}, "values": {"surface_energy_J_per_m2": 0.8, "ionisation_energy_eV": 4.52, "electron_affinity_eV": 1.83, "ionisation_energy_hse06_eV": 4.96, "electron_affinity_hse06_eV": 1.55, "gap_at_face_eV": 2.45, "empty_surface_states_below_conduction_bottom_eV": 0.24, "tensile_surface_stress_averaged_over_directions_N_per_m": -0.6, "outer_atoms_move_out_from_slab_middle_A": {"O": -0.36, "Zn": -0.34, "Ba": -0.14, "S": 0.17}}, "ground_state": {"method": "r²SCAN", "program": "dft", "energy_above_hull_meV_per_atom": 0, "magnetic_order": "none"}, "run_times": {"this_property": ["The learned potential PET-OMat, first guess at the structure, which DFT may not use (8 atoms): 10 s on 4 vCPUs (AMD EPYC).", "The learned potential PET-OMat, screening and relaxations of candidate slabs, 3 runs (at most 128 atoms): from 34 s (1 face) to 2.8 min (14 faces) on 16 vCPUs, summing to 4.5 min.", "r²SCAN relaxation in a fixed cell (16 atoms, 15 k-points, cell with vacuum, 4 steps): 19 s on 4 vCPUs (Intel Xeon 6975P-C).", "r²SCAN single point, 2 runs: 7 s (8 atoms, 96 k-points) and 16 s (16 atoms, 24 k-points, cell with vacuum) on 4 vCPUs (Intel Xeon).", "r²SCAN relaxation in a fixed cell, 5 runs (cell with vacuum): from 10 s (24 atoms, 15 k-points, 5 steps) to 54 s (64 atoms, 10 k-points, 6 steps) on 16 vCPUs (Intel Xeon), summing to 3.2 min.", "r²SCAN single point, 6 runs: from 17 s (16 atoms, 8 k-points, cell with vacuum) to 43 s (48 atoms, 4 k-points, cell with vacuum) on 4 vCPUs (Intel Xeon), summing to 2.7 min.", "r²SCAN single point, 4 runs (cell with vacuum): from 32 s (48 atoms, 12 k-points) to 36 s (72 atoms, 8 k-points) on 16 vCPUs (Intel Xeon), summing to 2.2 min.", "r²SCAN single point with band energies, 3 runs (cell with vacuum): from 24 s (24 atoms, 24 k-points, bands at 26 k-points) to 1.7 min (64 atoms, 12 k-points, bands at 21 k-points) on 16 vCPUs (Intel Xeon), summing to 3.0 min.", "r²SCAN single point with band energies, 2 runs (8 atoms, bands at 1 k-point): 6 s (48 k-points) and 7 s (72 k-points) on 4 vCPUs (Intel Xeon).", "HSE06 single point (8 atoms, 72 k-points): 11 s on 16 vCPUs (AMD EPYC).", "HSE06 single point, 3 runs (cell with vacuum): from 17 s (16 atoms, 8 k-points) to 2.2 min (48 atoms, 4 k-points) on 16 vCPUs (Intel Xeon), summing to 2.9 min.", "Together these used 4.5 vCPU-hours.", "These runs were for 3 cuts of its faces together."]}}